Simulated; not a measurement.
{"formula": "CaAgScTe3", "space_group": "Cmcm", "property": "refractive index and optical absorption", "method": {"name": "r²SCAN+rVV10 by independent particles, moved to HSE06's gap, without excitons, local fields, phonons or spin–orbit coupling", "program": "dft", "known_error": "In our tests on 54 crystals with direct gaps over 1.2 eV, it missed the refractive index measured below the gap by 3% on average, while Abbe numbers were about a quarter too high, and absorption near the edge was often only half the measured."}, "notes": ["If p, d or f levels of Te form a band edge, spin–orbit coupling mixes them, which can brighten a weak or forbidden transition, though not one that parity forbids, and can shrink the spread between polarisations.", "The onsets share the error of HSE06's gap. In our tests on 80 compounds of Cu or Ag, HSE06 missed the measured gap by 0.35 eV on average, and was usually too narrow.", "The remaining notes are on the crystal's structure and ground state.", "r²SCAN+rVV10 puts Cu's and Ag's filled d levels too high, so such a compound's gap is typically 0.6 to 1.1 eV too narrow, and can close.", "With spin–orbit coupling a gap in r²SCAN+rVV10 is usually too narrow, so it needn't be nearer the real one than the gap without."], "caution": "Some of these results are doubtful; see the notes after them.", "structure": {"cell": {"a": 4.217, "b": 14.166, "c": 11.05}, "sites": [["Ag", "4c", 0, 0.4716, 0.25], ["Ca", "4c", 0, 0.7677, 0.25], ["Sc", "4a", 0, 0, 0], ["Te", "4c", 0, 0.0969, 0.25], ["Te", "8f", 0, 0.3582, 0.0509]], "relaxed_in": "r²SCAN+rVV10", "starting_structure": "a calculated one from the Open Quantum Materials Database"}, "values": {"refractive_index_at_long_wavelengths": 3.14, "electronic_permittivity": 9.88, "refractive_index_at_589_nm": 3.92, "refractive_index_at_589_nm_by_polarisation": {"along a": 3.76, "along b": 3.79, "along c": 4.2}, "birefringence_at_long_wavelengths": 0.074, "birefringence_at_589_nm": 0.443, "abbe_number": null, "onset_of_direct_absorption_at_1_per_μm_eV": 1.28, "onset_above_band_gap_eV": 0.22, "onset_of_direct_absorption_at_10_per_μm_eV": 2.09, "direct_absorption_at_589_nm_per_μm": 10, "efficiency_of_an_ideal_solar_cell_0.5_μm_thick_by_direct_absorption_percent": 24.5}, "ground_state": {"method": "r²SCAN+rVV10", "program": "dft", "energy_above_hull_meV_per_atom": 61, "magnetic_order": "none"}, "notes_on_the_results": {"notes": ["Every transition is moved up by 0.45 eV, which makes the least direct gap 1.24 eV, as in HSE06. The band gap in HSE06 is 1.06 eV, and without phonons nothing is absorbed between the two.", "The transition across r²SCAN+rVV10's least direct gap, at Γ, is weak: its Kane energy 2|p|²/m is 0.36 eV, as a mean over polarisations (1.1 along a, 0.00 along b and 0.01 along c). That is summed over the 2 transitions within about 0.03 eV of the lowest. The first transition at that point whose mean Kane energy is 1 eV or more lies 1.03 eV higher.", "Some polarisation reaches 1 per μm at 1.25 eV, and at 1.90 eV all of them do, a spread of 0.65 eV. By axis, it is first reached at 1.25 eV along a, 1.62 eV along b and 1.90 eV along c.", "Up to 8 eV, the mean ε₂, smoothed by 0.1 eV, has peaks of 10 at 2.8 eV and 13 at 4.4 eV.", "Light of 589 nm lies above the direct gap, so the index there is the real part of a complex one, which we haven't tested and which can change fast with the wavelength. The mean index rises by 0.0647 from 656 to 486 nm, for an Abbe number of 45.1, which doesn't count, since the crystal absorbs at or near those wavelengths.", "Sunlight (AM1.5G) offers 45.4 mA/cm² above the band gap of 1.06 eV, of which a film 500 nm thick on a mirror, with no reflection at its front, absorbs 35.1 by direct transitions. With only the radiative loss of a perfect absorber with that gap, a film's efficiency would be 24.5%.", "Spin–orbit coupling, which is left out, narrows the least direct gap by 0.25 eV, and may move the onsets by as much."]}, "run_times": {"this_property": ["HSE06 single point with band energies (12 atoms, 81 k-points, bands at 5 k-points): 37 s on 16 vCPUs (AMD EPYC).", "HSE06 single point (12 atoms, 81 k-points): 33 s on 16 vCPUs (AMD EPYC).", "r²SCAN+rVV10 single point with independent-particle optics (12 atoms, 120 k-points, 60-point k-mesh for the optics, 168 bands, k·p interpolation between the k-points): 2.2 min on 4 vCPUs (AMD EPYC).", "r²SCAN+rVV10 single point with independent-particle optics (12 atoms, 120 k-points, 1 k-point for the optics, 39 empty bands): 49 s on 4 vCPUs (AMD EPYC).", "Together these used 31 vCPU-minutes."]}}